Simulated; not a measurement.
{"formula": "GeSi3", "space_group": "P-4m2", "property": "point defect", "of": {"defect": "Sn on Ge's site"}, "method": {"name": "r²SCAN supercell at one k-point, searched from several starting structures in PBEsol, corrected for its size, and set against HSE06's band edges, with the energies of the states that are stable or nearly so from a larger supercell of 96 atoms", "program": "VASP 6.6.1, with our DFT code for the band edges and the permittivity, and pydefect 0.10.1 for the correction", "known_error": "This sort of defect wasn't checked systematically, but donors' levels deeper than 0.1 eV were 0.4 eV from measured ones on average, and anion vacancies' 0.6 eV; formation energies were 0.5 eV off for Schottky and Frenkel pairs, nearly all in halides, and a like calculation of neutral oxygen vacancies was 0.8 eV off; those tests had no larger supercell."}, "notes": ["Charges from +2 to −2 were calculated, in a supercell of 48 atoms whose images lie 10.3 Å apart. There, at one mean-value k-point, away from Γ, VASP relaxed twelve defect structures with PBEsol, and then, with r²SCAN, the best at each charge that the defect held. A relaxation stops, often at its first step in the second functional, once it is predicted to gain under 4 meV more in the first or 8 meV in the second, and that gain is counted. One that runs out of steps may have up to 50 meV left. The size correction (after Kumagai and Oba) uses a static permittivity of 12.3.", "An electron that might trap itself beside it wasn't sought. Only the nearest neighbours are listed, so longer bonds may be left out."], "structure": {"cell": {"a": 3.885, "c": 5.493}, "sites": [["Ge", "1a", 0, 0, 0], ["Si", "1c", 0.5, 0.5, 0.5], ["Si", "2g", 0, 0.5, 0.2549]], "relaxed_in": "r²SCAN", "starting_structure": "an ordered model of a disordered alloy, made by putting other elements into a structure from the Materials Project or the Crystallography Open Database and relaxing it with the learned potential PET-OMat"}, "values": {"host_band_gap_eV": 0.93, "stable_charges": [0], "transition_levels": [], "formation_energy_with_fermi_level_at_valence_band_top_eV": {"0": 0.57}, "formation_energy_with_fermi_level_in_mid_gap_eV": 0.57, "growth_for_these_energies": {"favours_the_defect": "most", "chemical_potentials_from_elements_at_0_K_eV": {"Sn": 0.0, "Ge": 0.0}, "in_equilibrium_with": ["the phases into which the crystal would decompose, in its place", "elemental Si", "elemental Sn"]}}, "ground_state": {"method": "r²SCAN", "program": "our DFT code", "energy_above_hull_meV_per_atom": 8, "magnetic_order": "none"}, "notes_on_the_results": {"notes": ["Aligned by the mean electrostatic potential, HSE06's valence-band top lies 0.23 eV below r²SCAN's, and its conduction-band bottom 0.12 eV above r²SCAN's, whose gap is 0.57 eV with the supercell's settings. Unless it is said below, a deep level stays put while those edges move, so its depth changes by that edge's shift.", "With r²SCAN, VASP also relaxed the states that are stable or nearly so in a larger supercell, of 96 atoms whose images lie 13.5 Å apart, and corrected them likewise. That changed their energies by −0.01 eV at 0. The results include those changes, while the structures and any other state's energy are the first cell's. Counting from the valence-band top, the first cell alone gave no level in the gap.", "The defect is neutral at every Fermi level, with no level in the gap.", "At a charge of 0, it has 4 Si at 2.54 Å, where Ge had 4 Si at 2.39 Å.", "These energies put the crystal 8 meV per atom above its competing phases of other formulas, which is within the functional's error, so it is taken as level with them, which narrows the chemical potentials' range or fixes them.", "The remaining notes are on the crystal's structure and ground state.", "At its size, the gap in r²SCAN is typically 20 to 40% too narrow, by our tests, and can be under half the real one."]}, "run_times": {"this_property": ["Our DFT code, r²SCAN single point (4 atoms, 108 k-points): 3 s on 4 vCPUs (AMD EPYC).", "Our DFT code, HSE06 single point with band energies (4 atoms, 245 k-points, bands at 4 k-points): 32 s on 16 vCPUs (AMD EPYC).", "Our DFT code, r²SCAN single point with band energies (4 atoms, 216 k-points, bands at 4 k-points): 5 s on 4 vCPUs (AMD EPYC).", "Our DFT code, r²SCAN DFPT Γ-point phonons, permittivity and Born charges with their ground state (4 atoms, 256 k-points, 1,372-point k-mesh for the density and further k-points of its own for the field's response): 28 s on 4 vCPUs (AMD EPYC).", "pydefect, finite-size charge corrections, 11 runs: 2 s each on 4 vCPUs (AMD EPYC), summing to 22 s.", "Its runs, timed or not, include those on the perfect crystal, and any on an element, but not those behind its hull of competing phases."]}}